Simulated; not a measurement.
{"formula": "PdSnAs2", "space_group": "C2/m", "property": "relaxed structure and formation energy", "method": {"name": "r²SCAN", "program": "dft", "known_error": "On compounds other than oxides and halides in our tests, it missed measured formation enthalpies by 0.06 eV per atom and volumes by 1.6% on average. Its competing phases and elements may have used any of our builds. Put on one zero, their energies agreed within 0.13 meV per atom in nine of ten, but about one magnetic run in fifty ended in another state."}, "notes": ["A learned potential took the relaxation's first steps, and DFT finished it. No distortion of lower symmetry was looked for, except any that an order of spins or orbitals brings, so the crystal may be unstable against one.", "The values with spin–orbit coupling rest on a further run, with no atom moved. All the others leave it out.", "The hull is built from a list of measured and predicted phases of these elements, in the same method. Most of those were relaxed by a learned potential and then loosely by DFT, which in a few left the potential's cell as it was.", "In our tests the cohesive energies of 22 transition metals missed by 0.4 eV per atom on average, and a compound carries its elements' errors in proportion.", "The states at the Fermi level are averaged over about 0.1 eV.", "Our list of phases has no other structure of this formula, so none was compared.", "r²SCAN puts grey tin, the reference for Sn, about 0.1 eV per atom too far below white tin, the metal (against the real difference in Mehl et al., arXiv:2010.07168). So a metal's formation energy can be about 0.1 eV too high for each Sn atom, as our fit to measured intermetallics also finds, with a wide scatter. That changes its energy above the hull only where elemental Sn is a competing phase."], "structure": {"cell": {"a": 11.522, "b": 3.631, "c": 4.178, "beta": 108.08}, "sites": [["Pd", "2a", 0, 0, 0], ["Sn", "2d", 0, 0.5, 0.5], ["As", "4i", 0.2273, 0, 0.1702]], "relaxed_in": "r²SCAN", "before_relaxation": {"source": "a calculated one from the Alexandria database", "space_group": "C2/m", "cell": {"a": 11.618, "b": 3.699, "c": 4.14, "beta": 107.82}, "sites": [["Pd", "2a", 0, 0, 0], ["Sn", "2d", 0, 0.5, 0.5], ["As", "4i", 0.2275, 0, 0.1768]]}}, "values": {"formation_energy_eV_per_atom": -0.22, "energy_above_hull_meV_per_atom": 62, "cohesive_energy_eV_per_atom": 3.5, "band_gap_eV": 0.0, "states_at_fermi_level_per_eV_per_atom": 0.29, "unenhanced_sommerfeld_coefficient_mJ_per_K2_per_mol_of_atoms": 0.69, "density_g_per_cm3": 7.49, "volume_Å3_per_atom": 20.77, "magnetic_order": "none", "formation_energy_with_spin_orbit_eV_per_atom": -0.217, "band_gap_with_spin_orbit_eV": 0.0, "states_at_fermi_level_with_spin_orbit_per_eV_per_atom": 0.29, "dimensions_of_bonding": 3, "is_polar": false, "nearest_neighbours_Å": {"As–As": 2.46, "Pd–As": 2.49, "Pd–Sn": 2.77}, "neighbours": {"Pd": "2 As at 2.49 Å (180° apart) and 4 Sn at 2.77 Å", "Sn": "4 Pd at 2.77 Å and 2 As at 3.01 Å", "As": "2 As at 2.46 Å, 1 Pd at 2.49 Å and 1 Sn at 3.01 Å"}, "shortest_distances_of_other_pairs_Å": {"Pd–Pd": 3.63, "Sn–Sn": 3.63}, "lowest_mixture_of_other_formulas": [{"formula": "PdAs2", "space_group": "Pa-3", "share_of_atoms": 0.5, "formation_energy_eV_per_atom": -0.345, "structure_is_from": "the Materials Project"}, {"formula": "SnAs", "space_group": "C2/m", "share_of_atoms": 0.333, "formation_energy_eV_per_atom": -0.077, "structure_is_by_analogy": true}, {"formula": "PdSn", "space_group": "Pnma", "share_of_atoms": 0.167, "formation_energy_eV_per_atom": -0.503, "structure_is_from": "the Materials Project"}], "energy_above_that_mixture_meV_per_atom": 62}, "notes_on_the_results": {"notes": ["The formation energy is relative to fcc Pd (ferromagnetic in r²SCAN, unlike the real metal; the moments lower that metal by about 10 meV per Pd atom), grey Sn and black As (not its usual form).", "No moments survive from a start with parallel spins."]}, "run_times": {"relaxation_and_ground_state": ["The learned potential PET-MAD, first guess at the structure, which DFT may not use (4 atoms): 14 s on 4 vCPUs (AMD EPYC).", "r²SCAN single point, 3 runs (4 atoms): from 8 s (392 k-points, light settings) to 12 s (392 k-points, spin-polarised, light settings) on 4 vCPUs (AMD EPYC), summing to 29 s.", "r²SCAN relaxation (4 atoms, 450 k-points, 6 steps): 20 s on 4 vCPUs (AMD EPYC).", "r²SCAN relaxation (4 atoms, 2,560 k-points, 7 steps): 26 s on 16 vCPUs (AMD EPYC).", "r²SCAN single point with band energies (4 atoms, 576 k-points, bands at 684 k-points): 9 s on 16 vCPUs (AMD EPYC).", "r²SCAN single point with density of states (4 atoms, 1,944 k-points): 15 s on 16 vCPUs (AMD EPYC).", "r²SCAN+SOC single point with density of states (4 atoms, 1,944 k-points): 53 s on 16 vCPUs (AMD EPYC).", "Together these used 32 vCPU-minutes."]}}